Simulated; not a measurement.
{"formula": "Zr2CBi", "space_group": "P6_3/mmc", "property": "Bader charges", "method": {"name": "r²SCAN, with Bader's analysis of the density", "program": "our DFT code", "known_error": "In our tests on over 100 crystals, our DFT code's and VASP's mean charges of an element differed by 0.01 e in the median, and by about 0.3 e at most, in perchlorates, where our DFT code's match a calculation with all the electrons."}, "notes": ["A Bader charge is not an oxidation state: in a salt it's usually smaller, and in an alloy it also counts how the atoms share the space.", "Our own script averages the atoms' charges, and gives any maximum of the density on a bond between two like atoms of a non-metal or metalloid to those atoms.", "Electrons between the atoms, as in an electride, count as an atom's unless the density has a maximum there.", "The values leave out spin–orbit coupling."], "structure": {"cell": {"a": 3.478, "c": 14.372}, "sites": [["Zr", "4f", "1/3", "2/3", 0.5831], ["C", "2a", 0, 0, 0], ["Bi", "2c", "1/3", "2/3", 0.25]], "relaxed_in": "r²SCAN", "starting_structure": "a calculated one, made by putting other elements into a structure from the Materials Project or the Crystallography Open Database and relaxing it with the learned potential PET-OMat"}, "values": {"mean_charges_e": {"Zr": 1.6, "C": -2.25, "Bi": -0.96}, "mean_basin_volumes_Å3": {"Zr": 14.4, "C": 15.7, "Bi": 30.8}}, "ground_state": {"method": "r²SCAN", "program": "our DFT code", "energy_above_hull_meV_per_atom": 1, "magnetic_order": "none"}, "run_times": {"this_property": ["Our DFT code, r²SCAN single point with Bader charges (8 atoms, 784 k-points): 13 s on 4 vCPUs (AMD EPYC)."]}}